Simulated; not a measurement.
{"formula": "Mg2AgAu4Zn", "space_group": "P4/mmm", "property": "electron–phonon coupling and superconductivity", "method": {"name": "Harmonic phonons and their coupling to the electrons by linear response in PBEsol, with spin–orbit coupling, and then the isotropic Eliashberg equations, with an assumed μ* of 0.13, the conventional value (arXiv:cond-mat/9604124), which we take at the phonons' root mean square energy", "program": "dft", "known_error": "In our tests on 11 heavy superconductors it gave 0.4 to 3.4 times the measured transition temperatures, and typically 0.8 times."}, "notes": ["The mesh of phonons stands for a supercell 11 Å wide. The electrons' smearing of 0.4 eV, with which the phonons were calculated, can hide a weak charge-density wave. For the sums over the Fermi surface, the phonons and their coupling were interpolated onto a much denser mesh.", "A transition temperature of zero means that none was found down to 0.1 K.", "It's in PBEsol since we don't run r²SCAN's linear response with spin–orbit coupling."], "caution": "Some of these results are doubtful; see the notes after them.", "values": {"electron_phonon_coupling_lambda": 0.36, "lambda_by_the_element_that_moves": {"Mg": 0.03, "Ag": 0.03, "Au": 0.26, "Zn": 0.03}, "three_lowest_branches_share_of_lambda_percent": 32, "most_strongly_coupled_share_of_the_zone_that_gives_half_of_lambda_percent": 45, "superconducting_temperature_K": 0.0, "superconducting_temperature_at_other_mu_star_K": {"0.10": 0.18, "0.16": 0}, "superconducting_temperature_anisotropic_K": 0.0, "sommerfeld_coefficient_with_phonon_enhancement_mJ_per_K2_per_mol_of_formula_units": 7.3, "states_of_both_spins_at_fermi_level_per_eV_per_atom": 0.28, "plasma_energy_eV": 7.8, "root_mean_square_fermi_speed_1e6_m_per_s": 1.16, "coupling_weighted_logarithmic_mean_phonon_energy_meV": 8.2, "coupling_weighted_root_mean_square_phonon_energy_meV": 12, "lambda_times_mean_square_phonon_energy_meV2": 53, "phonon_energy_below_which_half_of_lambda_lies_meV": 7.7, "highest_phonon_energy_meV": 34}, "structure": {"cell": {"a": 4.415, "c": 6.95}, "sites": [["Mg", "1a", 0, 0, 0], ["Mg", "1d", 0.5, 0.5, 0.5], ["Ag", "1b", 0, 0, 0.5], ["Au", "4i", 0, 0.5, 0.2355], ["Zn", "1c", 0.5, 0.5, 0]], "relaxed_in": "r²SCAN", "starting_structure": "a calculated one from the Open Quantum Materials Database"}, "ground_state": {"method": "r²SCAN", "program": "dft", "energy_above_hull_meV_per_atom": 4, "magnetic_order": "none"}, "notes_on_the_results": {"notes": ["The values aren't for the structure given, but for the one to which it relaxes again in PBEsol without spin–orbit coupling, where its volume is 2.2% smaller and its cell's proportions change by 12%.", "With an eighth of the points on the mesh for the Fermi surface, λ comes out 1% higher. The full mesh's density of states is within 3% of the converged one. The phonons' own mesh wasn't refined. At q = (0, 0, 0.5), q = (0.5, 0, 0.5) and q = (0.5, 0.5, 0.5) in the reciprocal axes of the cell that is given, where a distortion would double the primitive cell, the phonons are merely interpolated, so an instability there could be missed.", "In PBEsol the crystal relaxed again to a c axis 7% longer than the ground state's. So a difference from a value for the structure given may be partly the structure's."]}, "run_times": {"this_property": ["PBEsol single point, 2 runs (8 atoms): 6 s (64 k-points) and 17 s (648 k-points) on 4 vCPUs (Intel Xeon).", "PBEsol relaxation, 2 runs (8 atoms, 294 k-points): 10 s (2 steps) and 19 s (8 steps) on 4 vCPUs (Intel Xeon).", "PBEsol+SOC DFPT electron–phonon coupling with its ground state, Boltzmann resistivity and Eliashberg equations (8 atoms, 216 k-points, 8-point q-mesh, 4,096-point fine k- and q-mesh): 2.4 h on 60 vCPUs (Intel Xeon).", "Together these used 147 vCPU-hours."]}}